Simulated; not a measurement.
{"formula": "BiScTeO6", "space_group": "P-31c", "property": "relaxed structure and formation energy", "method": {"name": "r²SCAN", "program": "dft", "known_error": "On oxides and halides in our tests, it missed measured formation enthalpies by 0.07 eV per atom and volumes by 1% on average. Its competing phases and elements may have used any of our builds. Put on one zero, their energies agreed within 0.13 meV per atom in nine of ten, but about one magnetic run in fifty ended in another state."}, "notes": ["A learned potential took the relaxation's first steps, and DFT finished it. No distortion of lower symmetry was looked for, except any that an order of spins or orbitals brings, so the crystal may be unstable against one.", "The values with spin–orbit coupling rest on a further run, with no atom moved. All the others leave it out. In our tests on four compounds of Pb, formation energies lay 0.12 eV per atom below measured enthalpies on average without the coupling, and 0.03 below with it.", "The hull is built from a list of measured and predicted phases of these elements, in the same method. Most of those were relaxed by a learned potential and then loosely by DFT, which in a few left the potential's cell as it was.", "In our tests the cohesive energies of 22 transition metals missed by 0.4 eV per atom on average, and a compound carries its elements' errors in proportion.", "Without spin–orbit coupling, which lowers free atoms of Tl, Pb, Bi and Po, the cohesive energy is too high.", "Our list of phases has no other structure of this formula, so none was compared.", "With spin–orbit coupling a gap in r²SCAN is usually too narrow, so it needn't be nearer the real one than the gap without."], "structure": {"cell": {"a": 5.357, "c": 9.79}, "sites": [["Bi", "2b", 0, 0, 0], ["Sc", "2c", "1/3", "2/3", 0.25], ["Te", "2d", "2/3", "1/3", 0.25], ["O", "12i", 0.0244, 0.3778, 0.6401]], "relaxed_in": "r²SCAN", "before_relaxation": {"source": "a calculated one from the Alexandria database", "space_group": "P-31c", "cell": {"a": 5.412, "c": 9.874}, "sites": [["Bi", "2b", 0, 0, 0], ["Sc", "2c", "1/3", "2/3", 0.25], ["Te", "2d", "2/3", "1/3", 0.25], ["O", "12i", 0.0229, 0.3767, 0.6398]]}}, "values": {"formation_energy_eV_per_atom": -1.956, "energy_above_hull_meV_per_atom": 24, "cohesive_energy_eV_per_atom": 4.8, "band_gap_eV": 2.63, "gap_is_direct": true, "least_direct_gap_eV": 2.63, "density_g_per_cm3": 6.52, "volume_Å3_per_atom": 13.52, "magnetic_order": "none", "formation_energy_with_spin_orbit_eV_per_atom": -1.887, "band_gap_with_spin_orbit_eV": 2.34, "least_direct_gap_with_spin_orbit_eV": 2.34, "dimensions_of_bonding": 3, "is_polar": false, "nearest_neighbours_Å": {"Te–O": 1.93, "Sc–O": 2.1, "Bi–O": 2.39}, "neighbours": {"Bi": "6 O at 2.39 Å [BiO₆ octahedron]", "Sc": "6 O at 2.10 Å [ScO₆ octahedron, angles 76 to 96°]", "Te": "6 O at 1.93 Å [TeO₆ octahedron, angles 84 to 92°]", "O": "1 Te at 1.93 Å, 1 Sc at 2.10 Å (Te–O–Sc 100°) and 1 Bi at 2.39 Å"}, "shortest_distances_of_other_pairs_Å": {"Bi–Sc": 3.94}, "lowest_mixture_of_other_formulas": [{"formula": "Sc2TeO6", "space_group": "P321", "share_of_atoms": 0.5, "formation_energy_eV_per_atom": -2.696, "structure_is_from": "the Materials Project"}, {"formula": "Bi2TeO6", "space_group": "P2_1/c", "share_of_atoms": 0.5, "formation_energy_eV_per_atom": -1.263, "structure_is_from": "our own calculations"}], "energy_above_that_mixture_meV_per_atom": 24}, "notes_on_the_results": {"notes": ["Through its 6 O, Bi shares corners with 6 Sc and 6 Te. Through its 6 O, Sc shares edges with 3 Te, and corners with 6 Bi. Through its 6 O, Te shares edges with 3 Sc, and corners with 6 Bi.", "The formation energy is relative to rhombohedral Bi, hcp Sc (ferromagnetic in r²SCAN, unlike the real metal; the moments lower that metal by about 40 meV per Sc atom), trigonal Te and O₂ molecules.", "The relaxed crystal is itself among the listed phases, one from Alexandria.", "No moments survive from a start with parallel spins.", "The band gap is direct, at Γ.", "Without spin–orbit coupling, a wide gap in r²SCAN of an oxide of Bi is typically within about 10% of the measured edge of absorption."]}, "run_times": {"relaxation_and_ground_state": ["The learned potential PET-MAD, first guess at the structure, which DFT may not use (18 atoms): 11 s on 4 vCPUs (Intel Xeon).", "r²SCAN single point, 3 runs (18 atoms): from 9 s (32 k-points) to 13 s (196 k-points) on 4 vCPUs (AMD EPYC), summing to 34 s.", "r²SCAN relaxation (18 atoms, 48 k-points, 6 steps): 13 s on 4 vCPUs (AMD EPYC).", "r²SCAN single point with band energies (18 atoms, 48 k-points, bands at 51 k-points): 6 s on 16 vCPUs (AMD EPYC).", "r²SCAN single point with band energies (18 atoms, 48 k-points, bands at 3 k-points): 7 s on 4 vCPUs (AMD EPYC).", "r²SCAN+SOC single point with band energies, 2 runs (18 atoms, 32 k-points): 10 s (with a search for the band edges over many further k-points) and 12 s (bands at 8 k-points) on 16 vCPUs (AMD EPYC).", "Together these used 12 vCPU-minutes."]}}